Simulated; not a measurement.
{"formula": "Rb3Np2PuTe6", "space_group": "P-31m", "property": "effective masses", "method": {"name": "r²SCAN+rVV10 without spin–orbit coupling or phonons, as the bare bands' conductivity masses, averaged over each edge's carriers at 300 K", "program": "The DFT code and BoltzTraP2 26.3.1", "known_error": "We have no test on magnets or on bands as narrow as its electrons', whose masses depend strongly on the functional, and whose real carriers often hop as small polarons."}, "notes": ["A carrier's mass is the harmonic mean over directions.", "The distance to the next band is the least at one k-point, among the states within 0.1 eV of the edge.", "The masses are averaged over magnetic domains.", "The moments are held in their order, which a real crystal may have lost at 300 K. Another order, even of nearly the same energy, can halve or double a heavy mass.", "In reality an actinide's 5f bands are much changed by spin–orbit coupling and by correlation, which are left out, so the figures for any edge that is made of them are only a rough guide.", "The remaining notes are on the crystal's structure and ground state.", "A partly filled 5f shell has several states in r²SCAN, and a calculation can end in one that is up to 0.1 eV per atom above the lowest, with another gap and another ranking of the magnetic orders.", "The ground state's moments on neptunium and plutonium are the spins alone, without the orbital moments that spin–orbit coupling brings. The real moments on neptunium and plutonium, and their order, may be quite different, or they may vanish.", "With moments on an open 5f shell, the gap in r²SCAN+rVV10 was typically one to two thirds of HSE06's in our tests, both without spin–orbit coupling, which may narrow them.", "r²SCAN+rVV10 can choose the wrong magnetic order, or give one to a crystal that really has none."], "caution": "Some of these results are doubtful; see the notes after them.", "structure": {"cell": {"a": 7.923, "c": 8.655}, "sites": [["Rb", "1a", 0, 0, 0], ["Rb", "2c", "1/3", "2/3", 0], ["Np", "2d", "1/3", "2/3", 0.5], ["Pu", "1b", 0, 0, 0.5], ["Te", "6k", 0.3326, 0, 0.2961]], "relaxed_in": "r²SCAN+rVV10", "starting_structure": "a calculated one from the Alexandria database"}, "values": {"electron_mass_mₑ": 38, "electron_masses_by_direction_mₑ": {"in the ab plane": 36, "along c": 42}, "electron_density_of_states_mass_mₑ": 13, "effective_density_of_conduction_states_at_300_K_per_cm3": 1.1e+21, "distance_to_the_next_conduction_band_of_its_spin_eV": 0.03, "hole_mass_mₑ": 1.2, "hole_masses_by_direction_mₑ": {"in the ab plane": 0.81, "along c": 19}, "hole_density_of_states_mass_mₑ": 2.0, "effective_density_of_valence_states_at_300_K_per_cm3": 7.1e+19, "distance_to_the_next_valence_band_of_its_spin_eV": 0.07}, "ground_state": {"method": "r²SCAN+rVV10", "program": "dft", "energy_above_hull_meV_per_atom": 31, "magnetic_order": "antiferromagnetic"}, "notes_on_the_results": {"notes": ["The gap of these bands, 0.64 eV, is well under HSE06's, 1.96, so their edges may be other states than the real ones, or have other shapes.", "The magnetic cell is twice as large as the crystal's primitive cell. That folds the bands, so the next band can be the same one, brought from another wavevector.", "The remaining notes are on the crystal's structure and ground state.", "In its magnetic order, a distortion strains the crystal by up to 0.6% and shifts atoms by up to 0.01 Å, which is averaged out in the structure that is given.", "The ground state's band edges weren't searched for again with spin–orbit coupling, so its gap with that may be too wide."]}, "run_times": {"this_property": ["r²SCAN+rVV10 single point with band energies, 6 runs (24 atoms, 48 k-points, spin-polarised): from 11 min (bands at 256 k-points) to 33 min (bands at 169 k-points) on 16 vCPUs, summing to 1.9 h.", "BoltzTraP2, band interpolation and Boltzmann transport (24 atoms, 20 bands, 579 irreducible k-points): 13 s on 4 vCPUs (Intel Xeon).", "Together these used 30 vCPU-hours."]}}